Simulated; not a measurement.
{"formula": "K2PbMnCl6", "space_group": "C2/m", "property": "magnetic ground state among collinear orders", "method": {"name": "r²SCAN+U+rVV10 (U = 1.7 eV on Mn)", "program": "dft", "known_error": "On oxides and halides with a U in our tests, it told rightly whether a magnet has a net moment or is an antiferromagnet in 158 of 184, missed measured ordered moments by 0.3 μB on average, and gave an order to 10 of 11 that really have none. Its competing phases and elements may have used any of our builds. Put on one zero, their energies agreed within 0.13 meV per atom in nine of ten, but about one magnetic run in fifty ended in another state."}, "notes": ["The moments are spins alone, and a site's is that within a sphere whose radius is about 0.4 of its atom's shortest bond.", "The values with spin–orbit coupling rest on a further run, with no atom moved and the spins started along c. All the others leave it out.", "In our tests on five chlorides and bromides, the gap in r²SCAN with a U was up to 1.5 eV too narrow.", "With spin–orbit coupling a gap in r²SCAN+U+rVV10 is usually too narrow, so it needn't be nearer the real one than the gap without."], "caution": "Some of these results are doubtful; see the notes after them.", "structure": {"cell": {"a": 12.497, "b": 7.33, "c": 7.462, "beta": 124.44}, "sites": [["K", "4i", 0.2441, 0, 0.7254], ["Pb", "2a", 0, 0, 0], ["Mn", "2d", 0, 0.5, 0.5], ["Cl", "4i", 0.2689, 0, 0.1613], ["Cl", "8j", 0.0605, 0.2602, 0.3287]], "relaxed_in": "r²SCAN+U+rVV10 (U = 1.7 eV on Mn)", "starting_structure": "a calculated one from the Alexandria database"}, "values": {"magnetic_order": "antiferromagnetic", "kind_of_order_is_decided_in_this_method": true, "net_moment_μB_per_formula_unit": 0.0, "site_moments_μB": {"Mn": [4.48, -4.48]}, "with_spin_orbit": {"sizes_of_spin_moments_μB": {"Mn": 4.48}}, "without_it_on_the_same_k_points": {"sizes_of_spin_moments_μB": {"Mn": 4.48}}, "list_of_orders": [{"order": "the ground state's order (spins opposed in none of the Mn–Mn pairs at 7.24 Å, all at 7.44 Å and all at 7.46 Å)", "energy_meV_per_magnetic_atom": -2.4}, {"order": "spins opposed in all of the Mn–Mn pairs at 7.24 Å, none at 7.44 Å and all at 7.46 Å", "energy_meV_per_magnetic_atom": -2.4}, {"order": "spins opposed in half of the Mn–Mn pairs at 7.24 Å, half at 7.44 Å and none at 7.46 Å", "energy_meV_per_magnetic_atom": -2.3}, {"order": "spins opposed in half of the Mn–Mn pairs at 7.24 Å, half at 7.44 Å and all at 7.46 Å", "energy_meV_per_magnetic_atom": -0.4}, {"order": "parallel spins", "energy_meV_per_magnetic_atom": 0}]}, "ground_state": {"method": "r²SCAN+U+rVV10", "program": "dft", "energy_above_hull_meV_per_atom": 42}, "notes_on_the_results": {"notes": ["By their coarse meshes of k-points, the list's energies can be several meV off.", "Spins are parallel out to 7.33 Å, and opposed in all of the Mn–Mn pairs at 7.44 Å and in all at 7.46 Å. The spins form alternating (001) layers, 6.2 Å apart. With its spins parallel, the net moment is 5.00 μB per formula unit, which counts the spin outside the spheres too.", "This is the lowest state found from six collinear starts. The list's distances and energies, per Mn, are from rougher runs with fewer k-points, on the structure relaxed from parallel spins. With the full k-points, and relaxed only where that promised a gain, this state lies 2.4 meV per Mn below parallel spins. Relaxing this order promised next to no gain, so its structure is the one to which the parallel start relaxed. The list leaves out further states, from −0.3 up."]}}